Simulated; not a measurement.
{"formula": "Y3BiO6", "space_group": "R-3", "property": "Bader charges", "method": {"name": "r²SCAN, with Bader's analysis of the density", "program": "our DFT code", "known_error": "In our tests on over 100 crystals, our DFT code's and VASP's mean charges of an element differed by 0.01 e in the median, and by about 0.3 e at most, in perchlorates, where our DFT code's match a calculation with all the electrons."}, "notes": ["A Bader charge is not an oxidation state: in a salt it's usually smaller, and in an alloy it also counts how the atoms share the space.", "Our own script averages the atoms' charges, and gives any maximum of the density on a bond between two like atoms of a non-metal or metalloid to those atoms.", "The values leave out spin–orbit coupling.", "The remaining notes are on the crystal's structure and ground state.", "With spin–orbit coupling a gap in r²SCAN is usually too narrow, so it needn't be nearer the real one than the gap without."], "structure": {"cell": {"a": 9.685, "c": 11.482}, "sites": [["Y", "18f", 0.0384, 0.2647, 0.2102], ["Bi", "3a", 0, 0, 0], ["Bi", "3b", 0, 0, 0.5], ["O", "18f", 0.023, 0.2253, 0.4017], ["O", "18f", 0.028, 0.1892, 0.8623]], "relaxed_in": "r²SCAN", "starting_structure": "a calculated one from the Alexandria database"}, "values": {"mean_charges_e": {"Y": 2.22, "Bi": 1.87, "O": -1.42}, "mean_basin_volumes_Å3": {"Y": 13.3, "Bi": 18.0, "O": 16.3}}, "ground_state": {"method": "r²SCAN", "program": "our DFT code", "energy_above_hull_meV_per_atom": 90, "magnetic_order": "none"}, "notes_on_the_results": {"notes": ["The remaining notes are on the crystal's structure and ground state.", "Without spin–orbit coupling, a wide gap in r²SCAN of an oxide of Bi is typically within about 10% of the measured edge of absorption."]}, "run_times": {"this_property": ["Our DFT code, r²SCAN single point with Bader charges (20 atoms, 128 k-points): 8 s on 16 vCPUs (AMD EPYC)."]}}